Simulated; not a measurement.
{"formula": "Fe2P2O7", "space_group": "P2_1/c", "property": "lattice thermal conductivity", "of": {"temperature_K": 600}, "method": {"name": "the phonons' Boltzmann equation with three-phonon, four-phonon and isotope scattering but none by spins, and wave-like tunnelling between branches, on forces from r²SCAN+U", "program": "The DFT code, phono3py 4.13 and FourPhonon 1.3, with our own scripts for the force constants", "known_error": "In our tests near 300 K, some in PBEsol, crystals that were too anharmonic for this method or had imaginary modes came out at 0.3 to 4 times the measured value."}, "notes": ["The forces are those of the antiferromagnetic state that was calculated, at 0 K. Heat that the spins carry is left out, and so is their scattering of phonons. That scattering would lower the lattice's part, above all where the spins are disordered. In our test at 300 K, MnF₂, MnO and MnTe, and NiO and Fe₂O₃ with a U, came out at 0.7 to 1.4 times their measured conductivities, but Cr₂O₃ at 3.4 times.", "An element's sites are numbered in the order in which the structure lists them.", "Wavevectors q are in the reciprocal axes of the conventional cell.", "The remaining notes are on the crystal's structure and ground state.", "In our tests on oxides, the gap in r²SCAN with a U missed measured ones by 0.5 eV on average, and was about as often too wide as too narrow.", "r²SCAN+U can choose the wrong magnetic order, or give one to a crystal that really has none."], "caution": "Some of these results are doubtful; see the notes after them.", "structure": {"cell": {"a": 4.509, "b": 9.991, "c": 5.459, "beta": 97.06}, "sites": [["Fe", "4e", 0.3853, 0.1568, 0.5992], ["P", "4e", 0.1444, 0.6104, 0.3452], ["O", "2a", 0, 0, 0], ["O", "4e", 0.1114, 0.2004, 0.2603], ["O", "4e", 0.288, 0.5381, 0.1432], ["O", "4e", 0.3793, 0.6812, 0.524]], "relaxed_in": "r²SCAN+U (U = 2.5 eV on Fe)", "starting_structure": "a measured one from the Crystallography Open Database"}, "values": {"conductivity_W_per_m_K": null}, "ground_state": {"method": "r²SCAN+U", "program": "dft", "energy_above_hull_meV_per_atom": 0, "magnetic_order": "antiferromagnetic"}, "notes_on_the_results": {"notes": ["The conductivity isn't settled, since the calculation gives its phonons a mean width of 14.1% of their frequencies, which is too wide for the method, whose limit is 8%. That width may be the method's error, since the crystal has stiff bonds, with phonons up to 1207 cm⁻¹, and where such bonds swing, as in a molecular ion, this method can overstate four-phonon scattering. Without four-phonon scattering, whose calculated rates are unsure once they are so high, the mean width would be 6.7%. The fitted force constants give no imaginary phonon.", "The solution itself came to 1.36 W/(m K), as a mean over directions. That and the figures below may be far off, and count as no values. In our tests, crystals that were too anharmonic mostly came out at 0.4 to 0.9 times their measured conductivities, but CuI at 4 times. The force constants were fitted to the forces in 70 randomly displaced supercells, with Born charges found by perturbation theory with PBEsol+U, on the crystal as relaxed in that, with a U of 3.5 eV on Fe.", "By direction, the solution came to 1.28 W/(m K) along a, 1.54 along b and 1.29 along c, and its principal values are 1.21, 1.34 and 1.54. The lowest lies 39° from the normal to b and c.", "The heat capacity is 3.24 MJ/(m³ K). In displacements as large as classical thermal motion's, the cubic forces are 19% of the harmonic ones. The strongest bonds set that figure, which says little of a loosely held atom. Over all the modes, most of which carry little heat, the phonons' widths are on average 14.1% of their frequencies, and would be 6.7% without four-phonon scattering. Four-phonon collisions make 33% of the scattering of those that carry the heat.", "Half of the heat is carried by phonons below 96 cm⁻¹, and nine tenths below 535, in a spectrum that reaches 1207 and whose widest gap runs from 719 to 936. Half is carried by free paths of over 1.1 nm, in modes that hold 1.4% of the heat capacity. Half is carried by phonons that are faster than 2.7 km/s, and half by those that live longer than 0.46 ps. These medians follow whichever modes still carry the heat, so more scattering can raise them.", "By frequency, in steps of 200 cm⁻¹ from zero, the shares of the heat are 73, 14, 7, 0, 1 and 5%. By branch, counted from the lowest at each wavevector, the first 6 carry 17, 22, 7, 2, 3 and 2%, and the other 60 together 46%.", "These are the 8 modes with the largest shares of the heat on this mesh of 315 wavevectors, each with its number of equivalent wavevectors, its frequency, speed and lifetime, and their joint share: branch 1 at q = (0, 1/5, 0), ×2, 25 cm⁻¹, 3.6 km/s, 24 ps, 9.4%; branch 3 at q = (0, 1/5, 0), ×2, 50 cm⁻¹, 6.9 km/s, 2.5 ps, 3.7%; branch 2 at q = (1/9, 0, 1/7), ×2, 48 cm⁻¹, 3.5 km/s, 8.9 ps, 3.5%; branch 2 at q = (1/9, 0, 0), ×2, 37 cm⁻¹, 4.5 km/s, 4.3 ps, 3.5%; branch 2 at q = (0, 0, 1/7), ×2, 33 cm⁻¹, 3.7 km/s, 5.2 ps, 3.1%; branch 2 at q = (1/9, 1/5, −1/7), ×4, 44 cm⁻¹, 3.2 km/s, 4.0 ps, 2.5%; branch 1 at q = (0, 0, 1/7), ×2, 33 cm⁻¹, 4.0 km/s, 2.4 ps, 1.7%; branch 2 at q = (1/9, 1/5, 0), ×4, 45 cm⁻¹, 4.0 km/s, 1.5 ps, 1.5%. The modes nearest Γ also stand for the longer waves that the mesh misses, so their shares, and those of the lowest frequencies, depend on the mesh. The four-phonon rates are sampled at random, so the lifetime and share of a mode that is scattered mostly that way can be far off.", "It would be 30% higher without four-phonon scattering, the same with one isotope of each element, and the same by relaxation times. Tunnelling between modes gives 62% of it, or 0.85 W/(m K), which is left out of the shares of the heat above. Our own correction for the longest sound waves, which phono3py's mesh samples poorly, gives 5% of the conductivity. In grains of 100 nm, whose walls scatter every phonon, it is 1.31 W/(m K), or 96% as much. Of the heat in those grains, tunnelling aside, half is carried below 115 cm⁻¹ and nine tenths below 545, and the lowest three branches carry 42%. With the bulk crystal's tunnelling, the conductivity within such a grain is 1.25 W/(m K) along a, 1.45 along b and 1.26 along c. Tunnelling isn't calculated again for the mean values without four-phonon scattering, with one isotope of each element and in grains, but is held at 0.85 W/(m K).", "By the fitted force constants, the lowest optical mode at Γ is 63 cm⁻¹, with 80% of its kinetic energy on O (52% on O1 and 19% on O3) and 16% on Fe; and the lowest mode of the waves that double the cell, at q = (1/2, 0, 0), is 52 cm⁻¹, with 70% of its kinetic energy on O (42% on O1 and 19% on O3) and 21% on Fe.", "At 600 K its phonons are strongly damped. Heat then also shifts their frequencies, which is left out, and can change the value by a third or more. The widths and the four-phonon share may be too high, and the conductivity too low, since the crystal has stiff bonds, with phonons up to 1207 cm⁻¹, and where such bonds swing, as in a molecular ion, this method can overstate four-phonon scattering.", "A separate calculation of its harmonic spectrum, by frozen waves, found no imaginary mode at its own wavevectors.", "The remaining notes are on the crystal's structure and ground state.", "Its volume ends 7% larger than in the measured structure from which it began, which is beyond the usual error."]}, "run_times": {"this_property": ["Drawing of randomly displaced supercells: 3 s on 4 vCPUs (AMD EPYC).", "r²SCAN+U single point, 74 runs (spin-polarised): from 32 s (66 atoms, 6 k-points) to 6.4 min (110 atoms, 8 k-points) on 16 vCPUs, summing to 2.1 h.", "PBEsol+U single point, 4 runs (22 atoms, spin-polarised): from 20 s (24 k-points, light settings) to 37 s (40 k-points) on 4 vCPUs (AMD EPYC), summing to 1.7 min.", "PBEsol+U single point (22 atoms, 168 k-points, spin-polarised): 30 s on 16 vCPUs (AMD EPYC).", "PBEsol+U search for the lowest filling of the orbitals, 2 runs (22 atoms, 12 k-points, spin-polarised, light settings): 20 to 45 s each on 4 vCPUs (AMD EPYC).", "PBEsol+U relaxation (22 atoms, 40 k-points, spin-polarised, 7 steps): 24 s on 16 vCPUs (AMD EPYC).", "PBEsol+U single point with band energies, 2 runs (22 atoms, 168 k-points, spin-polarised): 33 s (bands at 36 k-points) and 47 s (bands at 111 k-points) on 16 vCPUs (AMD EPYC).", "PBEsol+U DFPT permittivity and Born charges with their ground state (22 atoms, 40 k-points, spin-polarised): 4.2 min on 16 vCPUs (AMD EPYC).", "phono3py and FourPhonon, phonon Boltzmann transport with three-phonon scattering and randomly sampled four-phonon processes, after a fit of force constants to given forces (22 atoms, 315 three-phonon q-points): 6.8 min on 16 vCPUs (Intel Xeon).", "Together these used 37 vCPU-hours."]}}